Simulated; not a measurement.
{"formula": "Ca2AgZn2", "space_group": "C2/c", "property": "electric field gradients and quadrupole couplings", "method": {"name": "r²SCAN", "program": "dft", "known_error": "In our tests on 74 crystals, 83 quadrupole couplings of various elements lay typically 10% from the measured ones, and within 25% four times in five, though small ones can be far off."}, "notes": ["The gradients are for atoms at rest. Vzz is the tensor's principal value of largest size. A coupling is the size of eQVzz/h, for the isotope's tabulated quadrupole moment Q (Stone, IAEA, INDC(NDS)-0833, 2021)."], "caution": "Some of these results are doubtful; see the notes after them.", "structure": {"cell": {"a": 9.848, "b": 5.841, "c": 8.211, "beta": 102.74}, "sites": [["Ca", "8f", 0.1489, 0.1331, 0.15], ["Ag", "4e", 0, 0.6372, 0.25], ["Zn", "8f", 0.1352, 0.3644, 0.5014]], "relaxed_in": "r²SCAN", "starting_structure": "a calculated one from the Alexandria database"}, "values": {"sites": {"Ca": {"Vzz_1e21_V_per_m2": 1.12, "asymmetry": 0.31, "isotope": "43Ca", "quadrupole_coupling_size_MHz": 1.1, "highest_NQR_line_MHz": 0.234}, "Ag": {"Vzz_1e21_V_per_m2": -2.76, "asymmetry": 0.72}, "Zn": {"Vzz_1e21_V_per_m2": 2.94, "asymmetry": 0.39, "Vzz_axis": "at 86° to its shortest bond (to Zn)", "isotope": "67Zn", "quadrupole_coupling_size_MHz": 8.67, "highest_NQR_line_MHz": 2.53}}}, "ground_state": {"method": "r²SCAN", "program": "dft", "energy_above_hull_meV_per_atom": 45, "magnetic_order": "none"}, "notes_on_the_results": {"notes": ["At Ca and Ag, a coarser mesh of k-points may change the gradient by up to a quarter, or by 0.04 × 10²¹ V/m² where it is small."]}, "run_times": {"this_property": ["r²SCAN single point with electric field gradients, 2 runs (10 atoms): 18 s (810 k-points) and 38 s (1,764 k-points) on 16 vCPUs (AMD EPYC)."]}}